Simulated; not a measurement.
{"formula": "CaSc5S6", "space_group": "C2/m", "property": "optical response and colour of a metal", "method": {"name": "r²SCAN", "program": "dft", "known_error": "In our tests on 21 metals, its reflectance near 633 nm missed the measured one by 4 percentage points in the median, but by 19 to 28 in copper, TiN and AuAl₂, and in an earlier test by 38 in VN."}, "notes": ["The spectrum is that of independent particles, without local fields or spin–orbit coupling. The free electrons' damping isn't calculated, but taken as 0.1 eV. The transitions between bands are smeared by 0.1 eV, and their lifetimes, which would smooth peaks and dips, are left out.", "A reflectance is a flat surface's at normal incidence, and the colour is that of its mirror reflection in daylight. They and ε are means over polarisations. The film is free-standing and has that mean ε, and the sunlight is AM1.5G. The sphere is far smaller than the wavelength, and a value for a range is a mean over photon energy. The dip is the lowest clear local minimum from 390 to 750 nm, and its place is only rough.", "The lowest plasmon is taken as the first energy at which ε₁ rises through zero with an ε₂ under 2, or under 5 if that zero is sharp. The strongest peak of energy loss can lie far higher."], "structure": {"cell": {"a": 6.46, "b": 11.184, "c": 6.471, "beta": 109.49}, "sites": [["Ca", "2a", 0, 0, 0], ["Sc", "2d", 0, 0.5, 0.5], ["Sc", "4g", 0, 0.3345, 0], ["Sc", "4h", 0, 0.1613, 0.5], ["S", "4i", 0.2576, 0, 0.7473], ["S", "8j", 0.2433, 0.3286, 0.7429]], "relaxed_in": "r²SCAN", "starting_structure": "a calculated one from the Alexandria database"}, "values": {"unscreened_plasma_energy_of_free_electrons_eV": 4.5, "least_unscreened_plasma_energy_over_polarisations_eV": 3.82, "polarisation_of_plasmon_and_onset": "in the direction in which the crystal conducts best", "lowest_plasmon_eV": 2.57, "interband_onset_eV": null, "width_of_clear_window_above_plasmon_eV": 0.98, "reflectance_percent": {"450 nm": 4, "550 nm": 53, "633 nm": 72, "650 nm": 75}, "permittivity_at_633_nm": {"ε1": -4.1, "ε2": 1.8}, "dip_in_reflectance": {"wavelength_nm": 440, "reflectance_percent": 3}, "interband_ε2": {"0.5 eV": 64, "0.75 eV": 12, "1 eV": 4.6, "1.25 eV": 2.5, "1.5 eV": 1.8, "2 eV": 1.6, "3 eV": 0.54, "5 eV": 5.6}, "plasmonic_quality_−ε1/ε2_at_633_nm": 2.2, "colour_CIELAB": {"L*": 78, "a*": 0, "b*": 73, "C*": 73}, "sunlight_absorbed_by_an_opaque_piece_percent": 32, "daylight_through_a_10_nm_film_percent": 83, "width_of_hyperbolic_range_eV": 0.0, "absorption_of_a_small_sphere_in_water_um2_per_um3": {"400 to 700 nm": 47, "700 to 1350 nm": 6.7}, "mean_interband_ε2_from_800_to_2500_nm": 11}, "ground_state": {"method": "r²SCAN", "program": "dft", "energy_above_hull_meV_per_atom": 41, "magnetic_order": "none"}, "notes_on_the_results": {"notes": ["The free electrons' plasma energy is 4.50 eV (5.0 at 54° from a, 4.6 along b and 3.8 at 35° from c). The plasmon is given for light polarised in the direction in which the crystal conducts best. With the transitions between bands, the lowest plasmon lies at 2.57 eV, where that polarisation's ε₁ rises through zero and ε₂, with the free electrons' part, is 0.96.", "Up to 8 eV, the mean ε₂ of the transitions between bands has a local peak of 7.3 at 5.8 eV. For light polarised in the direction in which the crystal conducts best, the ε₂ of the transitions between bands is already over 1 at 0.3 eV, the lowest energy that is looked at, so no onset is given. But it falls under 1 higher up. Counting only energies below 5 eV, it stays there longest from 2.42 eV, and that stretch ends at 3.55 eV. It stays under 1 from the plasmon up to 3.55 eV, which is a clear window of 0.98 eV.", "At 633 nm, depending on the polarisation, the reflectance runs from 70 to 73%, a contrast of 3 points.", "Between 0.5 and 5 eV, a small sphere of it in water absorbs with its most prominent peak at 2.04 eV, where its cross-section for each volume is 121 μm² per μm³ and ε is −3.3 + 1.7i for the polarisation that absorbs most. The sphere's plasmon needs ε₁ near −3.5 and a small ε₂."]}, "run_times": {"this_property": ["r²SCAN single point with independent-particle optics (12 atoms, 256 k-points, 128-point k-mesh for the optics, 148 bands, k·p interpolation between the k-points): 52 s on 16 vCPUs (AMD EPYC)."]}}